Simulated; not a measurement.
{"formula": "RbSnS4", "space_group": "P2_1/c", "property": "effective masses", "method": {"name": "r²SCAN+rVV10 without spin–orbit coupling or phonons, as the bare bands' conductivity masses, averaged over each edge's carriers at 300 K", "program": "The DFT code and BoltzTraP2 26.3.1", "known_error": "In our tests against HSE06 with spin–orbit coupling, r²SCAN's mean masses were 8% off for the electrons of 12 semiconductors and 13% off for the holes of nine, which were mostly too light."}, "notes": ["A carrier's mass is the harmonic mean over directions.", "The distance to the next band is the least at one k-point, among the states within 0.1 eV of the edge.", "Coordinates of k are in the reciprocal axes of the conventional cell.", "The remaining notes are on the crystal's structure and ground state.", "The gap in r²SCAN+rVV10 is typically 20 to 30% too narrow, by our tests."], "values": {"electron_mass_mₑ": 2.2, "electron_masses_by_direction_mₑ": {"along b": 1.6, "at 18° from [101]": 2.4, "at 7° from [10−1]": 3.0}, "electron_density_of_states_mass_mₑ": 2.7, "effective_density_of_conduction_states_at_300_K_per_cm3": 1.1e+20, "conduction_bottom_at": "near k = (0.13, 0, 0.27)", "distance_to_the_next_conduction_band_eV": 0.0, "hole_mass_mₑ": 1.5, "hole_masses_by_direction_mₑ": {"along b": 1.0, "at 21° from the normal to the bc plane": 1.1, "at 5° from [10−1]": 5.0}, "hole_density_of_states_mass_mₑ": 1.7, "effective_density_of_valence_states_at_300_K_per_cm3": 5.4e+19, "valence_top_at": "zone-boundary point k = (0.5, 0, 0)", "distance_to_the_next_valence_band_eV": 0.03}, "structure": {"cell": {"a": 9.762, "b": 10.014, "c": 14.787, "beta": 111.85}, "sites": [["Rb", "4e", 0.122, 0.2256, 0.0922], ["Rb", "4e", 0.353, 0.6319, 0.2044], ["Sn", "4e", 0.3098, 0.0002, 0.4046], ["Sn", "4e", 0.4892, 0.6747, 0.514], ["S", "4e", 0.0055, 0.6415, 0.6948], ["S", "4e", 0.0342, 0.6568, 0.2293], ["S", "4e", 0.048, 0.057, 0.4006], ["S", "4e", 0.2119, 0.567, 0.7216], ["S", "4e", 0.2471, 0.7252, 0.9614], ["S", "4e", 0.3445, 0.2298, 0.3357], ["S", "4e", 0.4133, 0.0364, 0.0812], ["S", "4e", 0.4368, 0.1028, 0.5752]], "relaxed_in": "r²SCAN+rVV10", "starting_structure": "a calculated one from the Materials Project"}, "ground_state": {"method": "r²SCAN+rVV10", "program": "dft", "energy_above_hull_meV_per_atom": 0, "magnetic_order": "none"}, "run_times": {"this_property": ["r²SCAN+rVV10 single point with band energies, 7 runs (48 atoms, 12 k-points): from 13 s (bands at 1 k-point) to 3.2 min (bands at 320 k-points) on 16 vCPUs (AMD EPYC), summing to 11 min.", "BoltzTraP2, band interpolation and Boltzmann transport (48 atoms, 10 bands, 428 irreducible k-points): 8 s on 4 vCPUs (AMD EPYC).", "Together these used 3.0 vCPU-hours."]}}